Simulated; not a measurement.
{"formula": "NH4La(C2O4)(SO4)·H2O", "space_group": "P2_1/c", "property": "band gap", "method": {"name": "HSE06, without phonons or spin–orbit coupling, but for the values that name the coupling", "program": "dft", "known_error": "In our tests on crystals other than halides to which it gave 4 to 6 eV, HSE06 missed 14 measured band gaps by 0.4 eV on average, nearly always too narrow, and 28 edges of absorption by as much, either way."}, "notes": ["Coordinates of k are in the reciprocal axes of the conventional cell."], "caution": "The crystal's structure or ground state is in some doubt; see the notes after the results.", "values": {"band_gap_eV": 5.24, "gap_type": "direct", "valence_top_at": "Γ", "conduction_bottom_at": "Γ", "least_direct_gap_eV": 5.24, "band_gap_with_spin_orbit_eV": 5.24}, "structure": {"cell": {"a": 6.765, "b": 8.737, "c": 14.892, "beta": 112.23}, "sites": [["N", "4e", 0.0263, 0.1438, 0.2944], ["H", "4e", 0.0756, 0.6098, 0.2728], ["H", "4e", 0.0289, 0.0394, 0.9115], ["H", "4e", 0.0659, 0.6706, 0.1658], ["H", "4e", 0.1282, 0.0555, 0.3267], ["H", "4e", 0.1121, 0.236, 0.2862], ["H", "4e", 0.2592, 0.0348, 0.9107], ["La", "4e", 0.329, 0.2415, 0.5816], ["C", "4e", 0.3641, 0.5375, 0.7281], ["C", "4e", 0.4202, 0.045, 0.7846], ["S", "4e", 0.2581, 0.6677, 0.0246], ["O", "4e", 0.0581, 0.7422, 0.96], ["O", "4e", 0.167, 0.0912, 0.9367], ["O", "4e", 0.2208, 0.0404, 0.1659], ["O", "4e", 0.251, 0.5037, -0.0042], ["O", "4e", 0.2826, 0.1373, 0.7334], ["O", "4e", 0.2818, 0.6792, 0.1267], ["O", "4e", 0.348, 0.6048, 0.7992], ["O", "4e", 0.3976, 0.5459, 0.3459], ["O", "4e", 0.4408, 0.7443, 1.0118]], "relaxed_in": "r²SCAN+rVV10", "starting_structure": "a calculated one from the Materials Project"}, "ground_state": {"method": "r²SCAN+rVV10", "program": "dft", "energy_above_hull_meV_per_atom": 24, "band_gap_eV": 3.93, "magnetic_order": "none"}, "notes_on_the_results": {"notes": ["The valence bands are as high at a point near k = (0.5, 0.42, 0), to within 0.01 eV.", "Spin–orbit coupling doesn't change the gap in r²SCAN on this structure, and so is taken not to change HSE06's.", "The remaining notes are on the crystal's structure and ground state.", "Started from a learned potential's guess instead, DFT relaxes the crystal into another form, with space group P2_1/c and 9.94 Å³ per atom, which is 5 meV per atom lower, and which the energy above the hull doesn't count."]}, "run_times": {"this_property": ["HSE06 single point with band energies (80 atoms, 8 k-points, bands at 5 k-points): 47 s on 32 vCPUs (AMD EPYC).", "r²SCAN single point, 2 runs (80 atoms): 11 s (12 k-points) and 39 s (48 k-points) on 16 vCPUs (AMD EPYC).", "r²SCAN single point with band energies, 2 runs (80 atoms, 12 k-points): 20 s (bands at 27 k-points) and 33 s (bands at 56 k-points) on 16 vCPUs (AMD EPYC).", "r²SCAN+SOC single point with band energies (80 atoms, 12 k-points, with a search for the band edges over many further k-points): 47 s on 16 vCPUs (AMD EPYC).", "Together these used 65 vCPU-minutes.", "Of these, the runs added for a study of the band edges with spin–orbit coupling (methods run: r²SCAN, r²SCAN+SOC) used 40 vCPU-minutes.", "A calculation may also rest on runs that weren't added for it."]}}